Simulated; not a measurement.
{"formula": "Sc2Fe2In", "space_group": "C2/m", "property": "magnetocrystalline anisotropy and orbital moments", "method": {"name": "r²SCAN with spin–orbit coupling, in the projected form, by second variation, summed by tetrahedra", "program": "dft", "known_error": "On 20 ferromagnetic metals in our tests, given their measured structures and orders, it had the measured easy direction for 16 and the anisotropy constant within a factor of two for 10, but another order can reverse its sign. r²SCAN has no unique form for spins that can tilt. On 60 random magnets with small cells, in the DFT code but with smearing, older PAW data and coarser k-meshes, the spin–orbit part in its multicollinear form, which we trust less, differed from the projected form's by a median of 21%, and had the other sign for 6. In the projected form, second variation came within 10% of self-consistent runs for 56 of the 58 of those that had both."}, "notes": ["These values belong to the calculated collinear order, which may well not be the real one, and another order would have others.", "The remaining notes are on the crystal's structure and ground state.", "r²SCAN puts the magnetic metals Cr, Fe and Co too low in energy beside many of their compounds, so one that has been made can seem unstable, most of all where that element is among its competing phases.", "r²SCAN can give a metal moments that are too large, or that the real one lacks, and can choose the wrong order."], "caution": "The crystal's structure or ground state is in some doubt; see the notes after the results.", "structure": {"cell": {"a": 8.071, "b": 4.609, "c": 5.443, "beta": 119.2}, "sites": [["Sc", "4i", 0.2196, 0, 0.6572], ["Fe", "4i", 0.4166, 0, 0.2521], ["In", "2a", 0, 0, 0]], "relaxed_in": "r²SCAN", "starting_structure": "a guess, made by putting other elements into a structure that a learned potential had relaxed, and scaling its cell"}, "values": {"anisotropy_constant_MJ_per_m3": 0.38, "anisotropy_energy_meV_per_magnetic_atom": 0.11, "easy_axis": "[0.32 0 1]", "hard_axis": "a", "direction_is_clear_of_the_k_point_error": true, "orbital_moments_μB": {"spins along [0.32 0 1]": {"Sc": -0.004, "Fe": 0.072}, "spins along b": {"Sc": -0.005, "Fe": 0.055}}}, "ground_state": {"method": "r²SCAN", "program": "dft", "energy_above_hull_meV_per_atom": 213, "magnetic_order": "antiferromagnetic", "kind_of_order_is_decided_in_this_method": false}, "notes_on_the_results": {"notes": ["In the calculated order, spins are parallel out to 2.36 Å, and opposed in 1/3 of the Fe–Fe pairs at 3.59 Å and in none at 4.61 Å. The real crystal's pattern can be another.", "Spin–orbit coupling is added to the collinear state by second variation. In r²SCAN the spin moments within atomic spheres are Sc ±0.21, Fe ±2.61 μB.", "The easiest direction is [0.32 0 1]. Spins along b cost 0.106 meV per magnetic atom more, and along a, the hardest, 0.134. The barrier between the first two is K = 0.383 MJ/m³, to within about 0.023 from the k-points and how they are summed.", "In meV per magnetic atom, the energy along b less that along [0.32 0 1] is made of +0.059 from spin–orbit coupling in second variation with smearing, +0.013 from removing the smearing and +0.034 from the dipolar fields between the atoms (without a sample's shape). Half the change in each element's spin–orbit energy is Sc −0.015, Fe +0.097, In −0.023. That splits what two elements cause together equally between them, and would add up to the first part if second order were exact.", "Orbital moments are means over a site's atoms, projected on orthogonalised (Löwdin) atomic orbitals, in second variation, and positive where parallel to the atom's spin.", "The dipolar part is summed over the spin density of the run without spin–orbit coupling. It leaves out each atom's field on itself, taking an atom to be all the points that lie nearest to it. With touching spheres as the atoms, it would be +0.035 meV per magnetic atom, in place of +0.034.", "In its projected form, r²SCAN sees the spin density only along the direction that is being tested, so a tilt of the spins away from that direction has no exchange field.", "The finest k-mesh has 1,920 points. The directions' energies are summed on it by tetrahedra, which have no smearing but converge more slowly with the k-mesh. The density, the spin and orbital moments and the elements' shares have a Gaussian smearing of 0.1 eV. The PAW data and the cutoff, of 561 eV, are the defaults of the DFT code.", "The anisotropy is for 0 K, and includes the dipolar energy. We haven't tested the orbital moments against measurements. The anisotropy belongs to the distorted crystal, and can be quite different in space group Immm, with which the relaxation began.", "The remaining notes are on the crystal's structure and ground state.", "The crystal's structure is within 0.1 Å of space group R-3m.", "The crystal's relaxation began in space group Immm with 5 atoms in the primitive cell, and didn't keep that symmetry.", "Another structure of this formula, one built by analogy with a form of Sc₂Ni₂In, in space group P4/mbm, lies 58 meV per atom below the crystal.", "The magnetic order is undecided, since the lowest states are too close to rank with confidence."]}, "run_times": {"this_property": ["r²SCAN single point (10 atoms, 240 k-points, spin-polarised): 24 s on 8 vCPUs (Intel Xeon).", "NumPy and SciPy, dipolar sum over the spin density: 10 s on 8 vCPUs (Intel Xeon).", "r²SCAN single point with force-theorem magnetic anisotropy, continued from the converged state (10 atoms, 240 k-points, 1,920-point k-mesh for the non-self-consistent bands, spin-polarised): 6.3 min on 8 vCPUs (Intel Xeon).", "Together these used 55 vCPU-minutes."]}}